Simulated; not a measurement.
{"material": "BaGe on 3C-SiC(110)", "family": "contacts to silicon carbide", "design": {"semiconductor": "3C-SiC", "face": "(110)", "contact": "BaGe"}, "name": "BaGe on 3C-SiC(110)", "semiconductor": "3C-SiC", "semiconductor_face": "(110)", "contact": "BaGe", "contact_structure": "relaxed from COD 2311050", "contact_space_group": "Cmcm", "spin": "none, so any magnetic order is left out", "terminating_element": null, "segregated_element": null, "method": "Periodic cells of alternating semiconductor and contact, each with two interfaces and its own orientation of the contact, which takes the strain. The learned potential PET-MAD chose each cell's endings and arrangement. Our DFT code then relaxed all but the semiconductor's middle in r²SCAN (PAW, 480 eV). A barrier joins r²SCAN's Fermi level to the bulk's HSE06 band edges through the electrostatic potential in that middle, with spin–orbit coupling in the valence edge. It and the interface energy are means of the cell's two interfaces. The interface energy is against the bulk semiconductor and the strained contact, whose strain energy is the learned potential's, at the chemical potentials given, which are in the middle of any range that is left free, and against the pure element for any added atoms. That with no reservoir has each cell at the potentials that favour it least, of those that the two crystals allow. A relaxation has settled once its forces are under 0.12 eV/Å and the next step promises under 0.03 eV, or once they are under 0.35 eV/Å and two steps have gained under 0.03 eV.", "check_against_measurements": {"summary": "This method failed its comparison with measurements on such contacts. Against 8 published barriers of cleanly laid or reacted contacts on bare 6H-SiC, it was 0.39 eV off (root mean square), and 0.18 eV too high on average. Seven more, on oxygen-covered 3C-SiC, were 0.71 eV too low. Over all 15, the difference between two contacts was 0.51 eV off, which is worse than the 0.41 eV of predicting none, and had the right sign in only 12 of 23 pairs that differ by 0.2 eV or more. Most compounds, and interface energies, are unchecked. The calculated gaps are 0.11 to 0.14 eV under the measured ones in Hara's thesis (Kyoto University). So these values are this method's, and aren't known to be a real contact's.", "properties": {}}, "notes": ["with one cell, the barrier is that of the arrangement found, and another search could give a different one", "every interface is clean and at 0 K; the search lets the outer 3 to 4 Å of each crystal mix, which for a reactive metal can take up most or all of the contact, as that may be only 11 Å thick", "the search is short and can miss the lowest arrangement, and the barriers have no image lowering or band bending", "the k-mesh is shifted to leave out the zone's centre, so states at a band's very edge aren't sampled; a negative barrier means that the Fermi level lies in the band, and its size is rough", "VASP supplied the band edges' small steps from the k-mesh to the true extrema, and the spin–orbit shift"], "electron_barrier_eV": 0.95, "hole_barrier_eV": 1.27, "hse06_band_gap_eV": 2.22, "interface_energy_J_per_m2": 1.66, "interface_energy_with_no_reservoir_J_per_m2": 1.82, "values_are": "means over the cells", "cells_without_a_result": 0, "barrier_standard_error_eV": 0.27, "barrier_standard_error_is": "from the 0.27 eV by which such a contact's cells usually scatter", "chemical_potentials_against_the_elements_eV": {"Si": -0.36, "C": -0.36, "Ba": -0.72, "Ge": -0.72}, "cells": [{"contact_face": "(110)", "contact_strains_percent": [0.7, -5.9], "area_angstrom2": 53.6, "formula": "C56Ba12Ge11Si57", "electron_barrier_eV": 0.95, "hole_barrier_eV": 1.27, "interface_energy_J_per_m2": 1.66, "k_mesh": [4, 4, 1], "largest_force_eV_per_angstrom": 0.052, "relaxation_settled": true, "thickest_mixed_layer_angstrom": 0.0, "contact_atoms": 23, "contact_atoms_over_3.6_angstrom_from_the_semiconductors": 14, "structure_from_the_learned_potential": {"lattice_angstrom": [[6.157, 4.354, 0.0], [-6.157, 4.354, 0.0], [-4.06, -0.008, 35.88]], "species": ["Ba", "Ba", "Ba", "Ba", "Ge", "Si", "C", "C", "C", "Si", "Si", "Si", "Si", "C", "Si", "Si", "C", "C", "C", "C", "Si", "Si", "Si", "C", "Si", "C", "Si", "C", "Si", "C", "Si", "C", "Si", "C", "Si", "C", "Si", "C", "Si", "C", "Si", "C", "Si", "C", "Si", "C", "Si", "C", "Si", "C", "Si", "C", "Si", "C", "Si", "C", "Si", "C", "Si", "C", "Si", "C", "Si", "C", "Si", "C", "Si", "C", "Si", "C", "Si", "C", "Si", "C", "Si", "C", "Si", "C", "Si", "C", "Si", "C", "Si", "C", "Si", "C", "Si", "Si", "C", "C", "C", "C", "Si", "Si", "C", "C", "Si", "Si", "Si", "Si", "C", "C", "Si", "Si", "C", "C", "C", "C", "Si", "Si", "C", "C", "Si", "Si", "Si", "Si", "C", "C", "Ge", "Ge", "Ba", "Ba", "Ba", "Ba", "Ge", "Ge", "Ge", "Ge", "Ba", "Ba", "Ba", "Ba", "Ge", "Ge", "Ge", "Ge"], "cartesian_positions_angstrom": [[2.971, 2.589, -12.312], [-3.188, 2.564, -12.28], [0.001, 4.8, -10.916], [-0.014, 0.448, -10.916], [-3.084, 4.896, -9.784], [3.072, 4.862, -9.735], [-0.006, 3.136, -8.588], [0.003, 7.489, -8.588], [3.078, 3.411, -8.451], [1.613, 6.562, -8.438], [-1.615, 2.208, -8.436], [1.605, 2.226, -8.433], [-1.607, 6.579, -8.431], [-3.079, 3.39, -8.427], [-0.001, 4.311, -7.03], [0.001, 8.665, -7.03], [-1.54, 5.441, -6.927], [1.54, 1.087, -6.927], [-1.539, 1.082, -6.922], [1.538, 5.436, -6.922], [-3.079, 4.387, -6.867], [3.078, 4.387, -6.865], [1.524, 6.533, -5.385], [-0.002, 3.28, -5.414], [-1.523, 6.534, -5.385], [-3.079, 3.252, -5.378], [-1.524, 2.18, -5.385], [3.078, 3.25, -5.378], [1.523, 2.18, -5.385], [0.001, 7.634, -5.414], [-3.079, 4.354, -3.848], [1.539, 5.442, -3.848], [0.0, 0.0, -3.848], [-1.539, 5.442, -3.848], [0.0, 4.354, -3.848], [-1.539, 1.088, -3.848], [3.079, 4.354, -3.848], [1.539, 1.088, -3.848], [-1.539, 6.531, -2.309], [-3.079, 3.265, -2.309], [1.539, 2.177, -2.309], [0.0, 7.619, -2.309], [1.539, 6.531, -2.309], [0.0, 3.265, -2.309], [-1.539, 2.177, -2.309], [3.079, 3.265, -2.309], [-6.157, 4.354, -0.77], [-1.539, 5.442, -0.77], [3.079, 4.354, -0.77], [1.539, 1.088, -0.77], [-3.079, 4.354, -0.77], [1.539, 5.442, -0.77], [0.0, 4.354, -0.77], [-1.539, 1.088, -0.77], [1.539, 2.177, 0.77], [0.0, 7.619, 0.77], [-1.539, 2.177, 0.77], [3.079, 3.265, 0.77], [-1.539, 6.531, 0.77], [-3.079, 3.265, 0.77], [1.539, 6.531, 0.77], [0.0, 3.265, 0.77], [3.079, 4.354, 2.309], [1.539, 1.088, 2.309], [0.0, 4.354, 2.309], [-1.539, 1.088, 2.309], [-6.157, 4.354, 2.309], [-1.539, 5.442, 2.309], [-3.079, 4.354, 2.309], [1.539, 5.442, 2.309], [-1.539, 2.177, 3.848], [3.079, 3.265, 3.848], [1.539, 6.531, 3.848], [0.0, 3.265, 3.848], [1.539, 2.177, 3.848], [0.0, 7.619, 3.848], [-1.539, 6.531, 3.848], [-3.079, 3.265, 3.848], [0.002, 4.353, 5.39], [-1.539, 1.087, 5.384], [-3.08, 4.353, 5.39], [1.54, 5.443, 5.395], [3.078, 4.353, 5.39], [-4.618, 5.444, 5.395], [0.002, -0.001, 5.39], [-1.539, 5.44, 5.384], [-1.539, 6.528, 6.921], [-1.539, 2.174, 6.922], [-3.08, 3.264, 6.929], [0.002, 3.264, 6.929], [3.077, 3.264, 6.929], [0.002, 7.618, 6.93], [1.54, 2.177, 6.946], [1.54, 6.53, 6.946], [-1.539, 5.428, 8.454], [-1.539, 1.073, 8.455], [-3.092, 4.354, 8.467], [0.014, 4.353, 8.468], [0.014, -0.0, 8.468], [3.065, 4.354, 8.468], [1.54, 1.098, 8.501], [1.539, 5.452, 8.501], [-1.54, 6.558, 9.948], [-1.54, 2.204, 9.948], [-3.078, 3.257, 10.008], [-0.0, 3.257, 10.01], [0.0, 7.611, 10.009], [3.079, 3.257, 10.008], [1.539, 2.132, 10.113], [1.54, 6.486, 10.114], [-1.541, 5.559, 11.509], [-1.54, 1.205, 11.509], [3.145, 4.391, 11.514], [-3.012, 4.391, 11.514], [-0.067, 0.038, 11.516], [-0.068, 4.391, 11.516], [-4.618, 5.312, 11.669], [1.538, 5.312, 11.669], [-1.544, 7.058, 12.864], [-1.544, 2.704, 12.864], [1.531, 2.617, 14.008], [1.531, 6.971, 14.008], [-1.431, 4.749, 15.417], [4.726, 4.75, 15.417], [1.66, 4.799, 16.783], [-4.497, 4.799, 16.783], [0.213, 2.606, 17.391], [0.214, 6.959, 17.39], [-2.902, 2.613, 18.913], [3.255, 2.613, 18.912], [0.384, 0.434, 20.073], [0.386, 4.79, 20.071], [3.433, 4.781, 21.6], [-2.731, 4.784, 21.591], [1.982, 2.622, 22.188], [1.974, 6.976, 22.189]]}, "structure_relaxed_in_r2scan": {"lattice_angstrom": [[6.157, 4.354, 0.0], [-6.157, 4.354, 0.0], [-4.032, -0.01, 35.999]], "species": ["Ba", "Ba", "Ba", "Ba", "Ge", "Si", "C", "C", "C", "Si", "Si", "Si", "Si", "C", "Si", "Si", "C", "C", "C", "C", "Si", "Si", "Si", "C", "Si", "C", "Si", "C", "Si", "C", "Si", "C", "Si", "C", "Si", "C", "Si", "C", "Si", "C", "Si", "C", "Si", "C", "Si", "C", "Si", "C", "Si", "C", "Si", "C", "Si", "C", "Si", "C", "Si", "C", "Si", "C", "Si", "C", "Si", "C", "Si", "C", "Si", "C", "Si", "C", "Si", "C", "Si", "C", "Si", "C", "Si", "C", "Si", "C", "Si", "C", "Si", "C", "Si", "C", "Si", "Si", "C", "C", "C", "C", "Si", "Si", "C", "C", "Si", "Si", "Si", "Si", "C", "C", "Si", "Si", "C", "C", "C", "C", "Si", "Si", "C", "C", "Si", "Si", "Si", "Si", "C", "C", "Ge", "Ge", "Ba", "Ba", "Ba", "Ba", "Ge", "Ge", "Ge", "Ge", "Ba", "Ba", "Ba", "Ba", "Ge", "Ge", "Ge", "Ge"], "cartesian_positions_angstrom": [[2.981, 2.577, -12.403], [-3.184, 2.552, -12.352], [0.011, 4.806, -10.919], [-0.015, 0.456, -10.92], [-3.077, 4.888, -9.805], [3.079, 4.857, -9.727], [-0.004, 3.136, -8.604], [0.003, 7.491, -8.605], [3.078, 3.419, -8.432], [1.616, 6.563, -8.444], [-1.619, 2.209, -8.444], [1.611, 2.224, -8.44], [-1.613, 6.579, -8.44], [-3.079, 3.395, -8.417], [-0.002, 4.316, -7.025], [0.001, 8.67, -7.024], [-1.54, 5.444, -6.924], [1.539, 1.091, -6.924], [-1.537, 1.086, -6.919], [1.536, 5.441, -6.918], [-3.079, 4.387, -6.864], [3.078, 4.39, -6.857], [1.523, 6.532, -5.385], [-0.001, 3.28, -5.413], [-1.524, 6.531, -5.386], [-3.079, 3.252, -5.373], [-1.523, 2.178, -5.385], [3.078, 3.25, -5.372], [1.522, 2.178, -5.385], [0.0, 7.633, -5.413], [-3.079, 4.354, -3.848], [1.539, 5.442, -3.848], [0.0, 0.0, -3.848], [-1.539, 5.442, -3.848], [0.0, 4.354, -3.848], [-1.539, 1.088, -3.848], [3.079, 4.354, -3.848], [1.539, 1.088, -3.848], [-1.539, 6.531, -2.309], [-3.079, 3.265, -2.309], [1.539, 2.177, -2.309], [0.0, 7.619, -2.309], [1.539, 6.531, -2.309], [0.0, 3.265, -2.309], [-1.539, 2.177, -2.309], [3.079, 3.265, -2.309], [-6.157, 4.354, -0.77], [-1.539, 5.442, -0.77], [3.079, 4.354, -0.77], [1.539, 1.088, -0.77], [-3.079, 4.354, -0.77], [1.539, 5.442, -0.77], [0.0, 4.354, -0.77], [-1.539, 1.088, -0.77], [1.539, 2.177, 0.77], [0.0, 7.619, 0.77], [-1.539, 2.177, 0.77], [3.079, 3.265, 0.77], [-1.539, 6.531, 0.77], [-3.079, 3.265, 0.77], [1.539, 6.531, 0.77], [0.0, 3.265, 0.77], [3.079, 4.354, 2.309], [1.539, 1.088, 2.309], [0.0, 4.354, 2.309], [-1.539, 1.088, 2.309], [-6.157, 4.354, 2.309], [-1.539, 5.442, 2.309], [-3.079, 4.354, 2.309], [1.539, 5.442, 2.309], [-1.539, 2.177, 3.848], [3.079, 3.265, 3.848], [1.539, 6.531, 3.848], [0.0, 3.265, 3.848], [1.539, 2.177, 3.848], [0.0, 7.619, 3.848], [-1.539, 6.531, 3.848], [-3.079, 3.265, 3.848], [0.001, 4.353, 5.387], [-1.539, 1.087, 5.381], [-3.08, 4.353, 5.387], [1.538, 5.442, 5.394], [3.077, 4.354, 5.387], [-4.618, 5.442, 5.394], [0.002, -0.0, 5.387], [-1.54, 5.441, 5.382], [-1.54, 6.528, 6.917], [-1.54, 2.174, 6.917], [-3.081, 3.264, 6.925], [0.001, 3.264, 6.925], [3.077, 3.264, 6.924], [0.001, 7.618, 6.925], [1.539, 2.178, 6.94], [1.539, 6.532, 6.94], [-1.54, 5.428, 8.446], [-1.54, 1.074, 8.445], [-3.094, 4.354, 8.462], [0.013, 4.354, 8.462], [0.014, -0.0, 8.462], [3.063, 4.354, 8.461], [1.539, 1.1, 8.494], [1.538, 5.453, 8.494], [-1.541, 6.562, 9.936], [-1.54, 2.208, 9.936], [-3.081, 3.262, 9.997], [0.0, 3.263, 9.997], [-0.0, 7.616, 9.998], [3.076, 3.263, 9.996], [1.538, 2.138, 10.101], [1.538, 6.492, 10.101], [-1.541, 5.567, 11.487], [-1.541, 1.214, 11.487], [3.148, 4.396, 11.512], [-3.009, 4.396, 11.512], [-0.072, 0.041, 11.512], [-0.072, 4.395, 11.512], [-4.62, 5.315, 11.678], [1.537, 5.315, 11.677], [-1.545, 7.053, 12.882], [-1.545, 2.699, 12.882], [1.534, 2.62, 13.998], [1.534, 6.974, 13.998], [-1.451, 4.74, 15.463], [4.706, 4.74, 15.463], [1.633, 4.797, 16.85], [-4.524, 4.797, 16.851], [0.256, 2.609, 17.394], [0.256, 6.963, 17.394], [-2.87, 2.615, 18.953], [3.286, 2.614, 18.953], [0.362, 0.435, 20.108], [0.365, 4.793, 20.104], [3.398, 4.784, 21.666], [-2.762, 4.787, 21.664], [2.023, 2.622, 22.213], [2.012, 6.972, 22.213]]}}], "notes_on_the_results": {"notes": ["the search could add or remove atoms at the chemical potentials given, as if from a reservoir, and the interface energy includes what that gained; had the two crystals been their only source, with pure elements left over, the same cells would give 1.82 J/m², or less if those elements reacted in turn"]}, "run_times": ["structure search with the learned potential PET-MAD (136 atoms): 501 s on 16 vCPUs (AMD EPYC).", "r²SCAN relaxation in our DFT code (136 atoms): 170 s on 16 vCPUs (Intel Xeon).", "r²SCAN single point in our DFT code (136 atoms): 306 s on 16 vCPUs (Intel Xeon)."]}